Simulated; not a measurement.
{"formula": "SrMgAg2", "space_group": "P6_3/mmc", "property": "plasma frequency and Fermi velocity", "method": {"name": "r²SCAN", "program": "The DFT code and BoltzTraP2 26.3.1", "known_error": "In our tests on 28 metals, its plasma frequencies missed the measured ones by 13% in the median and were mostly too high, most of all in the magnets Fe and FeSn, at 1.7 and 2.6 times the measured."}, "notes": ["BoltzTraP2 interpolated the bands from 3523 irreducible k-points. The sums over the Fermi surface are at 300 K, without spin–orbit coupling. The plasma frequency is Drude's, unscreened. All electrons are taken to have one mean free path λ, which isn't calculated. Correlations that make electrons heavier are left out."], "structure": {"cell": {"a": 4.755, "c": 10.668}, "sites": [["Sr", "2c", "1/3", "2/3", 0.25], ["Mg", "2a", 0, 0, 0], ["Ag", "4f", "1/3", "2/3", 0.5524]], "relaxed_in": "r²SCAN", "starting_structure": "a calculated one from the Alexandria database"}, "values": {"plasma_frequency_eV": 5.58, "rms_fermi_velocity_1e5_m_per_s": 8.32, "resistivity_times_mean_free_path_1e-16_ohm_m2": 13.9, "lowest_plasma_frequency_eV": 4.21, "highest_plasma_frequency_eV": 6.15, "resistivity_times_mean_free_path_along_best_axis_1e-16_ohm_m2": 11.8, "resistivity_times_mean_free_path_along_worst_axis_1e-16_ohm_m2": 21.7}, "ground_state": {"method": "r²SCAN", "program": "dft", "energy_above_hull_meV_per_atom": 17, "magnetic_order": "none"}, "notes_on_the_results": {"notes": ["The plasma frequency is 6.15 eV in the ab plane and 4.21 along c, with a root mean square of 5.58. On their own k-mesh, these sums have 0.45 states per eV and atom at the Fermi level.", "The resistivity times λ is 11.8 × 10⁻¹⁶ Ω m² in the ab plane and 21.7 along c, with a harmonic mean of 13.9."]}, "run_times": {"this_property": ["r²SCAN single point with band energies, 2 runs (8 atoms, 256 k-points): 14 s (bands at 42 k-points) and 22 s (bands at 96 k-points) on 4 vCPUs (AMD EPYC).", "r²SCAN single point with band energies, 11 runs (8 atoms, 256 k-points): from 9 s (bands at 200 k-points) to 28 s (bands at 1,174 k-points) on 16 vCPUs (AMD EPYC), summing to 3.0 min.", "BoltzTraP2, band interpolation and Boltzmann transport, 5 runs (8 atoms): from 11 s (6 bands, 42 irreducible k-points) to 21 s (7 bands, 1,260 irreducible k-points) on 4 vCPUs, summing to 68 s.", "BoltzTraP2, band interpolation and Boltzmann transport (8 atoms, 7 bands, 3,523 irreducible k-points): 77 s on 32 vCPUs (AMD EPYC).", "Together these used 96 vCPU-minutes."]}}